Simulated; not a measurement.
{"formula": "Au2Ga", "space_group": "Cmc2_1", "property": "relaxed structure and formation energy", "method": {"name": "r²SCAN", "program": "dft", "known_error": "On alloys and other crystals with few anions or none in our tests, it missed measured formation enthalpies by 0.05 eV per atom and volumes by 1.5% on average. Its competing phases and elements may have used one too. Put on one zero, their energies agreed within 0.13 meV per atom in nine of ten, but about one magnetic run in fifty ended in another state."}, "notes": ["The values with spin–orbit coupling rest on a further run, with no atom moved. All the others leave it out.", "The hull is built from a list of measured and predicted phases of these elements, in the same method. Most of those were relaxed by a learned potential and then loosely by DFT, which in a few left the potential's cell as it was.", "In our tests the cohesive energies of 22 transition metals missed by 0.4 eV per atom on average, and a compound carries its elements' errors in proportion.", "The states at the Fermi level are averaged over about 0.1 eV.", "A label such as Au1 counts that element's sites, in the structure's order.", "The formation energy is relative to fcc Au and α-Ga.", "A real form can lie above another if it is made at high pressure or temperature. DFT can also misrank two forms, as r²SCAN puts rutile above anatase, and hcp Co above bcc."], "caution": "Some of these results are doubtful; see the notes after them.", "values": {"formation_energy_eV_per_atom": -0.136, "energy_above_hull_meV_per_atom": 20, "cohesive_energy_eV_per_atom": 3.36, "band_gap_eV": 0.0, "states_at_fermi_level_per_eV_per_atom": 0.16, "unenhanced_sommerfeld_coefficient_mJ_per_K2_per_mol_of_atoms": 0.39, "density_g_per_cm3": 14.93, "volume_Å3_per_atom": 17.19, "magnetic_order": "none", "formation_energy_with_spin_orbit_eV_per_atom": -0.142, "band_gap_with_spin_orbit_eV": 0.0, "states_at_fermi_level_with_spin_orbit_per_eV_per_atom": 0.17, "dimensions_of_bonding": 3, "is_polar": true, "nearest_neighbours_Å": {"Au–Ga": 2.61}, "neighbours": {"Au1": "4 Ga (2 at 2.71 and 2 at 2.74 Å) and 6 Au (2 at 2.93, 2 at 2.95 and 2 at 3.00 Å)", "Au2": "5 Ga (1 at 2.61, 2 at 2.77 and 2 at 2.78 Å) and 7 Au at 2.90 to 3.36 Å", "Au3": "4 Ga (2 at 2.63, 1 at 2.64 and 1 at 2.65 Å) and 8 Au (6 at 2.90 to 2.97 and 2 at 3.36 Å)", "Au4": "4 Ga (1 at 2.61, 1 at 2.75 and 2 at 2.85 Å) and 9 Au at 2.93 to 3.36 Å", "Ga1": "8 Au at 2.61 to 2.85 Å", "Ga2": "9 Au at 2.61 to 2.77 Å"}, "shortest_distances_of_other_pairs_Å": {"Ga–Ga": 3.36}, "lowest_mixture_of_other_formulas": [{"formula": "Au3Ga2", "space_group": "Pnma", "share_of_atoms": 0.833, "formation_energy_eV_per_atom": -0.187, "structure_is_from": "Alexandria"}, {"formula": "Au", "share_of_atoms": 0.167}], "energy_above_that_mixture_meV_per_atom": 20}, "measured": ["Measured at an unlisted temperature: a = 3.199 Å, b = 18.023 Å and c = 6.999 Å (Pušelj and Schubert, Journal of the Less Common Metals, 1974; COD 1510410). The relaxed volume is 2.2% larger. In the measured cell, the relaxed fractional coordinates put every atom within 0.04 Å of its measured place.", "Measured: volume 16.81 Å³/atom (diffraction)."], "structure": {"cell": {"a": 3.362, "b": 17.85, "c": 6.875}, "sites": [["Au", "4a", 0, 0.0356, 0], ["Au", "4a", 0, 0.1771, 0.4011], ["Au", "4a", 0, 0.3298, 0.5458], ["Au", "4a", 0, 0.4137, 0.1761], ["Ga", "4a", 0, 0.2098, 0.7709], ["Ga", "4a", 0, 0.4405, 0.8035]], "relaxed_in": "r²SCAN", "before_relaxation": {"source": "a measured one from the Crystallography Open Database", "space_group": "Cmc2_1", "cell": {"a": 3.199, "b": 18.023, "c": 6.999}, "sites": [["Au", "4a", 0, 0.035, 0], ["Au", "4a", 0, 0.179, 0.406], ["Au", "4a", 0, 0.329, 0.548], ["Au", "4a", 0, 0.412, 0.18], ["Ga", "4a", 0, 0.209, 0.771], ["Ga", "4a", 0, 0.439, 0.807]]}}, "notes_on_the_results": {"notes": ["DFT reaches this structure both by itself and after a learned potential has taken the relaxation's first steps. No distortion of lower symmetry was looked for, except any that an order of spins or orbitals brings, so the crystal may be unstable against one.", "Another structure of this formula, one from Alexandria in space group P2_1/m, lies 18 meV per atom below the crystal. That structure has a formation energy of −0.153 eV per atom and 18.3 Å³ per atom, and is listed with 6 atoms in its primitive cell. On its own mesh of k-points, that structure's gap is zero in r²SCAN.", "The relaxed crystal is itself among the listed phases, one from the Materials Project, and the Materials Project or the COD lists a sample in its space group.", "No lower state came from starting with parallel spins.", "Its electrons could fill whole bands, but these overlap the next by at least 1.37 eV."]}, "run_times": {"relaxation_and_ground_state": ["r²SCAN single point, 6 runs (12 atoms): from 16 s (192 k-points, light settings) to 42 s (192 k-points, spin-polarised, light settings) on 4 vCPUs (AMD EPYC), summing to 2.8 min.", "r²SCAN relaxation, 2 runs (12 atoms): 17 s (240 k-points, 6 steps) and 27 s (400 k-points, 5 steps) on 16 vCPUs (AMD EPYC).", "r²SCAN relaxation (12 atoms, 80 k-points, 5 steps): 37 s on 4 vCPUs (AMD EPYC).", "r²SCAN single point with band energies (12 atoms, 240 k-points, bands at 186 k-points): 24 s on 16 vCPUs (AMD EPYC).", "r²SCAN single point with density of states (12 atoms, 135 k-points, 1,080-point k-mesh for the density of states): 21 s on 16 vCPUs (AMD EPYC).", "r²SCAN+SOC single point with density of states (12 atoms, 135 k-points, 1,080-point k-mesh for the density of states): 86 s on 16 vCPUs (AMD EPYC).", "Together these used 60 vCPU-minutes."]}}